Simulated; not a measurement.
{"formula": "CuCo5S8", "space_group": "F-43m", "property": "optical response and colour of a metal", "method": {"name": "r²SCAN", "program": "dft", "known_error": "In our tests on 21 metals, its reflectance near 633 nm missed the measured one by 4 percentage points in the median, but by 19 to 28 in copper, TiN and AuAl₂, and in an earlier test by 38 in VN."}, "notes": ["The spectrum is that of independent particles, without local fields or spin–orbit coupling. The free electrons' damping isn't calculated, but taken as 0.1 eV. The transitions between bands are smeared by 0.1 eV, and their lifetimes, which would smooth peaks and dips, are left out.", "A reflectance is a flat surface's at normal incidence, and the colour is that of its mirror reflection in daylight. They and ε are means over polarisations. The film is free-standing and has that mean ε, and the sunlight is AM1.5G. The sphere is far smaller than the wavelength, and a value for a range is a mean over photon energy. The dip is the lowest clear local minimum from 390 to 750 nm, and its place is only rough.", "These are the figures of the magnetic order that is given, and can change much with that order. The plasma energy and colour can be far off if the moments are false.", "The lowest plasmon is taken as the first energy at which ε₁ rises through zero with an ε₂ under 2, or under 5 if that zero is sharp. The strongest peak of energy loss can lie far higher. Over 8 eV ε₁ often grazes zero, so the plasmon can be many eV wide, and another zero could have counted. Its energy hasn't been tested against measurement.", "The remaining notes are on the crystal's structure and ground state.", "Without a U, r²SCAN can turn an insulating sulfide or selenide with moments into a metal, as r²SCAN did GaV₄S₈ in our tests, though most such metals had no gap in HSE06 either.", "r²SCAN can give a metal moments that are too large, or that the real one lacks, and can choose the wrong order."], "caution": "The crystal's structure or ground state is in some doubt; see the notes after the results.", "values": {"unscreened_plasma_energy_of_free_electrons_eV": 1.77, "lowest_plasmon_eV": 22.13, "interband_onset_eV": null, "reflectance_percent": {"450 nm": 41, "550 nm": 42, "633 nm": 41, "650 nm": 40}, "permittivity_at_633_nm": {"ε1": 9.7, "ε2": 13}, "dip_in_reflectance": {"wavelength_nm": 400, "reflectance_percent": 36}, "interband_ε2": {"0.5 eV": 23, "0.75 eV": 18, "1 eV": 21, "1.25 eV": 12, "1.5 eV": 11, "2 eV": 13, "3 eV": 10, "5 eV": 4.3}, "colour_CIELAB": {"L*": 71, "a*": -2, "b*": 1, "C*": 2}, "sunlight_absorbed_by_an_opaque_piece_percent": 58, "daylight_through_a_10_nm_film_percent": 31, "absorption_of_a_small_sphere_in_water_um2_per_um3": {"400 to 700 nm": 14, "700 to 1350 nm": 6.1}, "mean_interband_ε2_from_800_to_2500_nm": 17}, "structure": {"cell": {"a": 9.431}, "sites": [["Cu", "4a", 0, 0, 0], ["Co", "4c", 0.25, 0.25, 0.25], ["Co", "16e", 0.6259, 0.6259, 0.6259], ["S", "16e", 0.3861, 0.3861, 0.3861], ["S", "16e", 0.8625, 0.8625, 0.8625]], "relaxed_in": "r²SCAN", "starting_structure": "a calculated one from the Materials Project"}, "ground_state": {"method": "r²SCAN", "program": "dft", "energy_above_hull_meV_per_atom": 0, "magnetic_order": "ferromagnetic"}, "notes_on_the_results": {"notes": ["The mean ε₁ first rises through zero at 0.29 eV, but with an ε₂ of 18 that is too damped to count as a plasmon. The lowest zero that is sharp, or has little loss, is the plasmon at 22.13 eV.", "Up to 8 eV, the mean ε₂ of the transitions between bands has local peaks of 31 at 0.9 eV, 14 at 2.3 eV and 5.8 at 5.8 eV. It is already over 1 at 0.3 eV, the lowest energy that is looked at, so no onset is given. A clear window, in which it stays under 1 just above the plasmon, is looked for only where the plasmon lies under 5 eV.", "Between 0.5 and 5 eV, a small sphere of it in water absorbs with its most prominent peak at 4.76 eV, where its cross-section for each volume is 76 μm² per μm³ and ε is −0.51 + 4.8i. The sphere's plasmon needs ε₁ near −3.5 and a small ε₂.", "The remaining notes are on the crystal's structure and ground state.", "The Co ions lie on a symmetry axis and, by a rough count from the net moment, may have their d level partly filled. Uniform strains that split it led to no clearly lower state, but no run started from a Jahn–Teller distortion that alternates from ion to ion. So r²SCAN could have missed a gap that needs such a distortion, or an order of the orbitals or charges."]}, "run_times": {"this_property": ["r²SCAN single point with independent-particle optics (14 atoms, 8×8×8 k-mesh, 167 bands, k·p interpolation between the k-points, spin-polarised): 3.3 min on 4 vCPUs (AMD EPYC)."]}}